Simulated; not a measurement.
{"series": "A free film of a compound in the phase monoclinic (P2₁/c) with (111) faces, 3 layers of cations thick, at its crystal's own lattice, with 4 × (H2O taken up) on each face of the cell", "what_changes": "the compound", "about": "These values are gathered from the members' own records, and the series may have further members that aren't given here. A pair of members is compared in the methods that have both. The methods disagree on it if two put it in opposite orders, each by more than any stated margin, and it's otherwise too close to tell if one is within that margin. Signs are counted likewise. A percentage is null where the mean size is within the margin. Agreement between methods doesn't show that they're right.", "quantities": [{"quantity": "the mean surface energy of its two faces, against free H2O at 0 K, in J/m²", "methods_and_checks": ["Single points, in VASP unless another code is named, on r²SCAN+rVV10 structures that the learned potential PET-MAD searched, at 0 K with static nuclei. One-shot HSE06 is HSE06's energy and levels on r²SCAN+rVV10's orbitals, without self-consistency. r²SCAN+rVV10's adsorption energies of water, with no vibrations, against 10 heats measured on oxides' powders: 39% off on average (our mark is 25%), and 10 are too large in size; the changes between them are 59% off (mark 50%), and 26 of 33 go the right way. This missed our marks. r²SCAN+rVV10's adsorption energies of water and ammonia, with no vibrations, against 6 from thermal desorption off single faces of TiO2 and MgO: 24% off on average (our mark is 25%), and 5 are too large in size; the changes between them are 40% off (mark 50%), and 6 of 6 go the right way. This met our marks. r²SCAN+rVV10's surface energies with water, against 7 measured on powders: 62% off on average (our mark is 25%), and 0 are too large in size; the changes between them are 92% off (mark 50%), and 13 of 17 go the right way. This missed our marks. A search with twice the effort, from another seed, found a lower form, by over 0.02 J/m², in 3 of 34 films with an ending or moved ions that keep their phase. The largest gain was 0.09 J/m², or 8% of their mean surface energy. The records give the forms so found, but a film with no such start may have missed as much."], "members": [{"member": "HfO2", "r²SCAN+rVV10": -0.164, "r²SCAN": -0.196, "PBEsol": -0.242, "LDA": -0.536, "one-shot HSE06": -0.07, "HSE06": -0.077}, {"member": "ZrO2", "r²SCAN+rVV10": -0.173, "r²SCAN": -0.199, "PBEsol": -0.234, "LDA": -0.516, "one-shot HSE06": -0.077, "HSE06": -0.083}, {"member": "Hf0.5Zr0.5O2", "r²SCAN+rVV10": -0.169, "r²SCAN": -0.198, "PBEsol": -0.239, "LDA": -0.527, "one-shot HSE06": -0.075, "HSE06": -0.081}], "agreement": {"margin": 0.02, "all methods": {"on_each_member's_sign": {"agree": 3, "disagree": 0}, "on_each_pair's_order": {"agree": 0, "disagree": 0, "too_close_to_tell": 3}}, "r²SCAN against r²SCAN+rVV10": {"on_each_member's_sign": {"agree": 3, "disagree": 0}, "on_each_pair's_order": {"agree": 0, "disagree": 0, "too_close_to_tell": 3}, "mean_difference": -0.029, "mean_absolute_difference_as_percent_of_the_mean_size": 17.2, "mean_absolute_difference_in_changes_between_members_as_percent_of_their_mean_size": null}, "PBEsol against r²SCAN+rVV10": {"on_each_member's_sign": {"agree": 3, "disagree": 0}, "on_each_pair's_order": {"agree": 0, "disagree": 0, "too_close_to_tell": 3}, "mean_difference": -0.0697, "mean_absolute_difference_as_percent_of_the_mean_size": 41.3, "mean_absolute_difference_in_changes_between_members_as_percent_of_their_mean_size": null}, "LDA against r²SCAN+rVV10": {"on_each_member's_sign": {"agree": 3, "disagree": 0}, "on_each_pair's_order": {"agree": 0, "disagree": 0, "too_close_to_tell": 3}, "mean_difference": -0.358, "mean_absolute_difference_as_percent_of_the_mean_size": 212.1, "mean_absolute_difference_in_changes_between_members_as_percent_of_their_mean_size": null}, "one-shot HSE06 against r²SCAN+rVV10": {"on_each_member's_sign": {"agree": 3, "disagree": 0}, "on_each_pair's_order": {"agree": 0, "disagree": 0, "too_close_to_tell": 3}, "mean_difference": 0.0947, "mean_absolute_difference_as_percent_of_the_mean_size": 56.1, "mean_absolute_difference_in_changes_between_members_as_percent_of_their_mean_size": null}, "HSE06 against r²SCAN+rVV10": {"on_each_member's_sign": {"agree": 3, "disagree": 0}, "on_each_pair's_order": {"agree": 0, "disagree": 0, "too_close_to_tell": 3}, "mean_difference": 0.0883, "mean_absolute_difference_as_percent_of_the_mean_size": 52.4, "mean_absolute_difference_in_changes_between_members_as_percent_of_their_mean_size": null}}}, {"quantity": "the film's energy over the compound's usual crystal, against free H2O at 0 K, in meV per cation", "methods_and_checks": ["Single points, in VASP unless another code is named, on r²SCAN+rVV10 structures that the learned potential PET-MAD searched, at 0 K with static nuclei. One-shot HSE06 is HSE06's energy and levels on r²SCAN+rVV10's orbitals, without self-consistency. r²SCAN+rVV10's adsorption energies of water, with no vibrations, against 10 heats measured on oxides' powders: 39% off on average (our mark is 25%), and 10 are too large in size; the changes between them are 59% off (mark 50%), and 26 of 33 go the right way. This missed our marks. r²SCAN+rVV10's adsorption energies of water and ammonia, with no vibrations, against 6 from thermal desorption off single faces of TiO2 and MgO: 24% off on average (our mark is 25%), and 5 are too large in size; the changes between them are 40% off (mark 50%), and 6 of 6 go the right way. This met our marks. r²SCAN+rVV10's surface energies with water, against 7 measured on powders: 62% off on average (our mark is 25%), and 0 are too large in size; the changes between them are 92% off (mark 50%), and 13 of 17 go the right way. This missed our marks. A search with twice the effort, from another seed, found a lower form, by over 0.02 J/m², in 3 of 34 films with an ending or moved ions that keep their phase. The largest gain was 0.09 J/m², or 8% of their mean surface energy. The records give the forms so found, but a film with no such start may have missed as much."], "members": [{"member": "HfO2", "r²SCAN+rVV10": -82.7, "r²SCAN": -98.8, "PBEsol": -122.4, "LDA": -271.0, "one-shot HSE06": -35.6, "HSE06": -39.2}, {"member": "ZrO2", "r²SCAN+rVV10": -89.1, "r²SCAN": -102.5, "PBEsol": -120.2, "LDA": -265.1, "one-shot HSE06": -39.7, "HSE06": -42.9}, {"member": "Hf0.5Zr0.5O2", "r²SCAN+rVV10": -86.3, "r²SCAN": -101.0, "PBEsol": -121.9, "LDA": -268.8, "one-shot HSE06": -38.0, "HSE06": -41.4}], "agreement": {"margin": 3.0, "all methods": {"on_each_member's_sign": {"agree": 3, "disagree": 0}, "on_each_pair's_order": {"agree": 0, "disagree": 1, "too_close_to_tell": 2}}, "r²SCAN against r²SCAN+rVV10": {"on_each_member's_sign": {"agree": 3, "disagree": 0}, "on_each_pair's_order": {"agree": 1, "disagree": 0, "too_close_to_tell": 2}, "mean_difference": -14.7, "mean_absolute_difference_as_percent_of_the_mean_size": 17.1, "mean_absolute_difference_in_changes_between_members_as_percent_of_their_mean_size": 42.2}, "PBEsol against r²SCAN+rVV10": {"on_each_member's_sign": {"agree": 3, "disagree": 0}, "on_each_pair's_order": {"agree": 0, "disagree": 0, "too_close_to_tell": 3}, "mean_difference": -35.5, "mean_absolute_difference_as_percent_of_the_mean_size": 41.2, "mean_absolute_difference_in_changes_between_members_as_percent_of_their_mean_size": 134.4}, "LDA against r²SCAN+rVV10": {"on_each_member's_sign": {"agree": 3, "disagree": 0}, "on_each_pair's_order": {"agree": 0, "disagree": 1, "too_close_to_tell": 2}, "mean_difference": -182.0, "mean_absolute_difference_as_percent_of_the_mean_size": 211.9, "mean_absolute_difference_in_changes_between_members_as_percent_of_their_mean_size": 192.2}, "one-shot HSE06 against r²SCAN+rVV10": {"on_each_member's_sign": {"agree": 3, "disagree": 0}, "on_each_pair's_order": {"agree": 1, "disagree": 0, "too_close_to_tell": 2}, "mean_difference": 48.3, "mean_absolute_difference_as_percent_of_the_mean_size": 56.1, "mean_absolute_difference_in_changes_between_members_as_percent_of_their_mean_size": 35.9}, "HSE06 against r²SCAN+rVV10": {"on_each_member's_sign": {"agree": 3, "disagree": 0}, "on_each_pair's_order": {"agree": 1, "disagree": 0, "too_close_to_tell": 2}, "mean_difference": 44.9, "mean_absolute_difference_as_percent_of_the_mean_size": 52.2, "mean_absolute_difference_in_changes_between_members_as_percent_of_their_mean_size": 42.2}}}, {"quantity": "the film's gap, in eV", "methods_and_checks": ["Single points, in VASP unless another code is named, on r²SCAN+rVV10 structures that the learned potential PET-MAD searched, at 0 K with static nuclei. One-shot HSE06 is HSE06's energy and levels on r²SCAN+rVV10's orbitals, without self-consistency. The crystals' ionisation energies in HSE06, one-shot or self-consistent, against 9 from photoemission on oxides and GaN: 7% off on average (our mark is 10%), and 3 are too large in size; the changes between them are 71% off (mark 50%), and 24 of 27 go the right way. This missed our marks. A search with twice the effort, from another seed, found a lower form, by over 0.02 J/m², in 3 of 34 films with an ending or moved ions that keep their phase. The largest gain was 0.09 J/m², or 8% of their mean surface energy. The records give the forms so found, but a film with no such start may have missed as much. With hydrogen on the faces, the levels depend on which of several nearly tied arrangements is lowest. In 33 of our first 94 watered films with several forms, those within 0.1 eV of each other differed by over 0.5 eV in the vacuum's step, and by up to 1.9 eV, or 30% of an ionisation energy. One-shot gaps are wider than self-consistent ones by 10% in TiO2, 32% in CeO2, and within 5% of them in our other compounds that had both."], "members": [{"member": "HfO2", "r²SCAN+rVV10": 4.94, "one-shot HSE06": 6.17, "HSE06": 6.04}, {"member": "ZrO2", "r²SCAN+rVV10": 4.51, "one-shot HSE06": 5.74, "HSE06": 5.64}, {"member": "Hf0.5Zr0.5O2", "r²SCAN+rVV10": 4.6, "one-shot HSE06": 5.81, "HSE06": 5.71}], "agreement": {"margin": 0.05, "all methods": {"on_each_member's_sign": {"agree": 3, "disagree": 0}, "on_each_pair's_order": {"agree": 3, "disagree": 0}}, "one-shot HSE06 against r²SCAN+rVV10": {"on_each_member's_sign": {"agree": 3, "disagree": 0}, "on_each_pair's_order": {"agree": 3, "disagree": 0}, "mean_difference": 1.22, "mean_absolute_difference_as_percent_of_the_mean_size": 26.1, "mean_absolute_difference_in_changes_between_members_as_percent_of_their_mean_size": 4.7}, "HSE06 against r²SCAN+rVV10": {"on_each_member's_sign": {"agree": 3, "disagree": 0}, "on_each_pair's_order": {"agree": 3, "disagree": 0}, "mean_difference": 1.11, "mean_absolute_difference_as_percent_of_the_mean_size": 23.8, "mean_absolute_difference_in_changes_between_members_as_percent_of_their_mean_size": 7.0}}}, {"quantity": "the crystal's ionisation energy through the film's faces, as their mean, in eV", "methods_and_checks": ["Single points, in VASP unless another code is named, on r²SCAN+rVV10 structures that the learned potential PET-MAD searched, at 0 K with static nuclei. One-shot HSE06 is HSE06's energy and levels on r²SCAN+rVV10's orbitals, without self-consistency. The crystals' ionisation energies in HSE06, one-shot or self-consistent, against 9 from photoemission on oxides and GaN: 7% off on average (our mark is 10%), and 3 are too large in size; the changes between them are 71% off (mark 50%), and 24 of 27 go the right way. This missed our marks. A search with twice the effort, from another seed, found a lower form, by over 0.02 J/m², in 3 of 34 films with an ending or moved ions that keep their phase. The largest gain was 0.09 J/m², or 8% of their mean surface energy. The records give the forms so found, but a film with no such start may have missed as much. With hydrogen on the faces, the levels depend on which of several nearly tied arrangements is lowest. In 33 of our first 94 watered films with several forms, those within 0.1 eV of each other differed by over 0.5 eV in the vacuum's step, and by up to 1.9 eV, or 30% of an ionisation energy. One-shot gaps are wider than self-consistent ones by 10% in TiO2, 32% in CeO2, and within 5% of them in our other compounds that had both."], "members": [{"member": "HfO2", "r²SCAN+rVV10": 6.28, "one-shot HSE06": 7.02, "HSE06": 7.0}, {"member": "ZrO2", "r²SCAN+rVV10": 6.37, "one-shot HSE06": 7.1, "HSE06": 7.08}, {"member": "Hf0.5Zr0.5O2", "r²SCAN+rVV10": 6.33, "one-shot HSE06": 7.06, "HSE06": 7.04}], "agreement": {"margin": 0.05, "all methods": {"on_each_member's_sign": {"agree": 3, "disagree": 0}, "on_each_pair's_order": {"agree": 1, "disagree": 0, "too_close_to_tell": 2}}, "one-shot HSE06 against r²SCAN+rVV10": {"on_each_member's_sign": {"agree": 3, "disagree": 0}, "on_each_pair's_order": {"agree": 1, "disagree": 0, "too_close_to_tell": 2}, "mean_difference": 0.733, "mean_absolute_difference_as_percent_of_the_mean_size": 11.6, "mean_absolute_difference_in_changes_between_members_as_percent_of_their_mean_size": 11.1}, "HSE06 against r²SCAN+rVV10": {"on_each_member's_sign": {"agree": 3, "disagree": 0}, "on_each_pair's_order": {"agree": 1, "disagree": 0, "too_close_to_tell": 2}, "mean_difference": 0.713, "mean_absolute_difference_as_percent_of_the_mean_size": 11.3, "mean_absolute_difference_in_changes_between_members_as_percent_of_their_mean_size": 11.1}}}, {"quantity": "the energy of the change from the bare film, against free H2O at 0 K, in eV for each (H2O taken up)", "methods_and_checks": ["Single points, in VASP unless another code is named, on r²SCAN+rVV10 structures that the learned potential PET-MAD searched, at 0 K with static nuclei. One-shot HSE06 is HSE06's energy and levels on r²SCAN+rVV10's orbitals, without self-consistency. r²SCAN+rVV10's adsorption energies of water, with no vibrations, against 10 heats measured on oxides' powders: 39% off on average (our mark is 25%), and 10 are too large in size; the changes between them are 59% off (mark 50%), and 26 of 33 go the right way. This missed our marks. r²SCAN+rVV10's adsorption energies of water and ammonia, with no vibrations, against 6 from thermal desorption off single faces of TiO2 and MgO: 24% off on average (our mark is 25%), and 5 are too large in size; the changes between them are 40% off (mark 50%), and 6 of 6 go the right way. This met our marks. r²SCAN+rVV10's surface energies with water, against 7 measured on powders: 62% off on average (our mark is 25%), and 0 are too large in size; the changes between them are 92% off (mark 50%), and 13 of 17 go the right way. This missed our marks. A search with twice the effort, from another seed, found a lower form, by over 0.02 J/m², in 3 of 34 films with an ending or moved ions that keep their phase. The largest gain was 0.09 J/m², or 8% of their mean surface energy. The records give the forms so found, but a film with no such start may have missed as much."], "members": [{"member": "HfO2", "r²SCAN+rVV10": -1.417, "r²SCAN": -1.262, "PBEsol": -1.232, "LDA": -1.64, "one-shot HSE06": -1.065, "HSE06": -1.067}, {"member": "ZrO2", "r²SCAN+rVV10": -1.321, "r²SCAN": -1.174, "PBEsol": -1.157, "LDA": -1.556, "one-shot HSE06": -1.006, "HSE06": -1.01}, {"member": "Hf0.5Zr0.5O2", "r²SCAN+rVV10": -1.367, "r²SCAN": -1.216, "PBEsol": -1.194, "LDA": -1.597, "one-shot HSE06": -1.034, "HSE06": -1.037}], "agreement": {"margin": 0.03, "all methods": {"on_each_member's_sign": {"agree": 3, "disagree": 0}, "on_each_pair's_order": {"agree": 1, "disagree": 0, "too_close_to_tell": 2}}, "r²SCAN against r²SCAN+rVV10": {"on_each_member's_sign": {"agree": 3, "disagree": 0}, "on_each_pair's_order": {"agree": 3, "disagree": 0}, "mean_difference": 0.151, "mean_absolute_difference_as_percent_of_the_mean_size": 11.0, "mean_absolute_difference_in_changes_between_members_as_percent_of_their_mean_size": 8.3}, "PBEsol against r²SCAN+rVV10": {"on_each_member's_sign": {"agree": 3, "disagree": 0}, "on_each_pair's_order": {"agree": 3, "disagree": 0}, "mean_difference": 0.174, "mean_absolute_difference_as_percent_of_the_mean_size": 12.7, "mean_absolute_difference_in_changes_between_members_as_percent_of_their_mean_size": 21.9}, "LDA against r²SCAN+rVV10": {"on_each_member's_sign": {"agree": 3, "disagree": 0}, "on_each_pair's_order": {"agree": 3, "disagree": 0}, "mean_difference": -0.229, "mean_absolute_difference_as_percent_of_the_mean_size": 16.8, "mean_absolute_difference_in_changes_between_members_as_percent_of_their_mean_size": 12.5}, "one-shot HSE06 against r²SCAN+rVV10": {"on_each_member's_sign": {"agree": 3, "disagree": 0}, "on_each_pair's_order": {"agree": 2, "disagree": 0, "too_close_to_tell": 1}, "mean_difference": 0.333, "mean_absolute_difference_as_percent_of_the_mean_size": 24.4, "mean_absolute_difference_in_changes_between_members_as_percent_of_their_mean_size": 38.5}, "HSE06 against r²SCAN+rVV10": {"on_each_member's_sign": {"agree": 3, "disagree": 0}, "on_each_pair's_order": {"agree": 1, "disagree": 0, "too_close_to_tell": 2}, "mean_difference": 0.33, "mean_absolute_difference_as_percent_of_the_mean_size": 24.1, "mean_absolute_difference_in_changes_between_members_as_percent_of_their_mean_size": 40.6}}}, {"quantity": "the mean surface stress, in N/m", "methods_and_checks": ["Single points, in VASP unless another code is named, on r²SCAN+rVV10 structures that the learned potential PET-MAD searched, at 0 K with static nuclei. One-shot HSE06 is HSE06's energy and levels on r²SCAN+rVV10's orbitals, without self-consistency. It hasn't been checked against measurements. A search with twice the effort, from another seed, found a lower form, by over 0.02 J/m², in 3 of 34 films with an ending or moved ions that keep their phase. The largest gain was 0.09 J/m², or 8% of their mean surface energy. The records give the forms so found, but a film with no such start may have missed as much."], "members": [{"member": "HfO2", "r²SCAN+rVV10": 0.31}, {"member": "ZrO2", "r²SCAN+rVV10": 0.32}, {"member": "Hf0.5Zr0.5O2", "r²SCAN+rVV10": 0.3}]}]}